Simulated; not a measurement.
{"formula": "V2Se3S", "space_group": "P-6m2", "property": "magnetocrystalline anisotropy and orbital moments", "method": {"name": "r²SCAN with spin–orbit coupling, in the projected form, by second variation, summed by tetrahedra", "program": "dft", "known_error": "On 20 ferromagnetic metals in our tests, given their measured structures and orders, it had the measured easy direction for 16 and the anisotropy constant within a factor of two for 10, but another order can reverse its sign. r²SCAN has no unique form for spins that can tilt. On 60 random magnets with small cells, in the DFT code but with smearing, older PAW data and coarser k-meshes, the spin–orbit part in its multicollinear form, which we trust less, differed from the projected form's by a median of 21%, and had the other sign for 6. In the projected form, second variation came within 10% of self-consistent runs for 56 of the 58 of those that had both."}, "notes": ["The anisotropy is for 0 K, and includes the dipolar energy. We haven't tested the orbital moments against measurements.", "The remaining notes are on the crystal's structure and ground state.", "r²SCAN+rVV10 can give a metal moments that are too large, or that the real one lacks, and can choose the wrong order."], "caution": "The crystal's structure or ground state is in some doubt; see the notes after the results.", "values": {"anisotropy_constant_MJ_per_m3": -0.91, "anisotropy_energy_meV_per_magnetic_atom": -0.34, "easy_plane_at_right_angles_to": "c", "direction_is_clear_of_the_k_point_error": true, "orbital_moments_μB": {"spins along c": {"V1": -0.011, "V2": -0.009, "V3": -0.009, "Se1": 0.003, "Se2": 0.003, "Se3": 0.003}, "spins along a": {"V1": -0.007, "V2": 0.008, "V3": 0.007, "Se1": 0.004, "Se2": 0.004, "Se3": 0.004}}}, "structure": {"cell": {"a": 3.295, "c": 25.325}, "sites": [["V", "1a", 0, 0, 0], ["V", "1b", 0, 0, 0.5], ["V", "2h", "1/3", "2/3", 0.2452], ["Se", "2g", 0, 0, 0.1824], ["Se", "2g", 0, 0, 0.3081], ["Se", "2h", "1/3", "2/3", 0.4371], ["S", "2h", "1/3", "2/3", 0.0574]], "relaxed_in": "r²SCAN+rVV10", "starting_structure": "a calculated one from the Alexandria database"}, "ground_state": {"method": "r²SCAN+rVV10", "program": "dft", "energy_above_hull_meV_per_atom": 32, "magnetic_order": "ferrimagnetic", "kind_of_order_is_decided_in_this_method": false}, "notes_on_the_results": {"notes": ["In the calculated order, spins are parallel out to 5.71 Å, and opposed in all of the V1–V3 pairs at 6.49 Å and in none of the V1–V1 pairs at 6.59 Å. An element's sites are numbered as they come in the structure. The real crystal's pattern can be another.", "Spin–orbit coupling is added to the collinear state by second variation. In r²SCAN the spin moments within atomic spheres are V1 1.01, V2 1.02, V3 −1.02, Se1 0.09, Se2 0.09, Se3 −0.09, S −0.08 μB.", "The spins lie in the plane at right angles to c. Along c they cost 0.339 meV per magnetic atom more, so K = −0.91 MJ/m³.", "In meV per magnetic atom, the energy along a less that along c is made of −0.323 from spin–orbit coupling in second variation with smearing, +0.001 from removing the smearing and −0.017 from the dipolar fields between the atoms (without a sample's shape). Half the change in each element's spin–orbit energy is V −0.124, Se −0.183, S −0.003. That splits what two elements cause together equally between them, and would add up to the first part if second order were exact.", "Orbital moments are means over a site's atoms, projected on orthogonalised (Löwdin) atomic orbitals, in second variation, and positive where parallel to the atom's spin.", "The dipolar part is summed over the spin density of the run without spin–orbit coupling. It leaves out each atom's field on itself, taking an atom to be all the points that lie nearest to it.", "In its projected form, r²SCAN sees the spin density only along the direction that is being tested, so a tilt of the spins away from that direction has no exchange field.", "The finest k-mesh has 1,936 points. The directions' energies are summed on it by tetrahedra, which have no smearing but converge more slowly with the k-mesh. The density, the spin and orbital moments and the elements' shares have a Gaussian smearing of 0.1 eV. The PAW data and the cutoff, of 495 eV, are the defaults of the DFT code.", "The remaining notes are on the crystal's structure and ground state.", "The magnetic order is undecided, since the lowest states are too close to rank with confidence. Its opposed V moments are equal, as in an antiferromagnet, and it counts as ferrimagnetic only because no symmetry relates their sites.", "The V ions lie on a symmetry axis and, by a rough count from the net moment, may have their d level partly filled, and no run started from a Jahn–Teller distortion that alternates from ion to ion. So r²SCAN+rVV10 could have missed a gap that needs such a distortion, or an order of the orbitals or charges.", "The ground state's bands, in r²SCAN+rVV10, touch or overlap only slightly, and that functional can close a real gap."]}, "run_times": {"this_property": ["r²SCAN single point (12 atoms, 242 k-points, spin-polarised): 47 s on 4 vCPUs (Intel Xeon).", "NumPy and SciPy, dipolar sum over the spin density: 10 s on 4 vCPUs (Intel Xeon).", "r²SCAN single point with force-theorem magnetic anisotropy, continued from the converged state, 2 runs (12 atoms, 242 k-points, spin-polarised): 90 s and 4.4 min (1,936-point k-mesh for the non-self-consistent bands) on 4 vCPUs (Intel Xeon).", "Together these used 27 vCPU-minutes."]}}